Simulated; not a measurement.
{"formula": "HfCu4Be", "space_group": "R3m", "property": "relaxed structure and formation energy", "method": {"name": "r²SCAN", "program": "dft", "known_error": "On alloys and other crystals with few anions or none in our tests, it missed measured formation enthalpies by 0.05 eV per atom and volumes by 1.5% on average. Its competing phases and elements may have used any of our builds. Put on one zero, their energies agreed within 0.13 meV per atom in nine of ten, but about one magnetic run in fifty ended in another state."}, "notes": ["A learned potential took the relaxation's first steps, and DFT finished it. No distortion of lower symmetry was looked for, except any that an order of spins or orbitals brings, so the crystal may be unstable against one.", "The values with spin–orbit coupling rest on a further run, with no atom moved. All the others leave it out.", "The hull is built from a list of measured and predicted phases of these elements, in the same method. Most of those were relaxed by a learned potential and then loosely by DFT, which in a few left the potential's cell as it was.", "In our tests the cohesive energies of 22 transition metals missed by 0.4 eV per atom on average, and a compound carries its elements' errors in proportion.", "The states at the Fermi level are averaged over about 0.1 eV.", "A label such as Cu1 counts that element's sites, in the structure's order.", "The formation energy is relative to hcp Hf, fcc Cu and hcp Be.", "Our list of phases has no other structure of this formula, so none was compared."], "structure": {"cell": {"a": 4.792, "c": 11.221}, "sites": [["Hf", "3a", 0, 0, 0], ["Cu", "3a", 0, 0, 0.2524], ["Cu", "9b", 0.1655, 0.8345, 0.4568], ["Be", "3a", 0, 0, 0.6219]], "relaxed_in": "r²SCAN", "before_relaxation": {"source": "a calculated one, made by putting other elements into a structure from the Materials Project or the Crystallography Open Database and relaxing it with the learned potential PET-OMat", "space_group": "R3m", "cell": {"a": 4.826, "c": 11.27}, "sites": [["Hf", "3a", 0, 0, 0], ["Cu", "3a", 0, 0, 0.251], ["Cu", "9b", 0.1656, 0.8344, 0.4564], ["Be", "3a", 0, 0, 0.6218]]}}, "values": {"formation_energy_eV_per_atom": -0.183, "energy_above_hull_meV_per_atom": 0, "cohesive_energy_eV_per_atom": 4.47, "band_gap_eV": 0.0, "states_at_fermi_level_per_eV_per_atom": 0.07, "unenhanced_sommerfeld_coefficient_mJ_per_K2_per_mol_of_atoms": 0.16, "density_g_per_cm3": 9.86, "volume_Å3_per_atom": 12.4, "magnetic_order": "none", "formation_energy_with_spin_orbit_eV_per_atom": -0.184, "band_gap_with_spin_orbit_eV": 0.0, "states_at_fermi_level_with_spin_orbit_per_eV_per_atom": 0.07, "dimensions_of_bonding": 3, "is_polar": true, "nearest_neighbours_Å": {"Cu–Be": 2.31, "Cu–Cu": 2.38, "Hf–Cu": 2.74}, "neighbours": {"Hf": "13 Cu at 2.74 to 2.91 Å and 3 Be at 2.81 Å", "Cu1": "9 Cu (3 at 2.67 and 6 at 2.80 Å), 3 Be at 2.80 Å and 4 Hf (1 at 2.83 and 3 at 2.91 Å)", "Cu2": "2 Be at 2.31 and 2.35 Å, 7 Cu at 2.38 to 2.80 Å and 3 Hf (1 at 2.74 and 2 at 2.77 Å) [icosahedron]", "Be": "9 Cu (3 at 2.31, 3 at 2.35 and 3 at 2.80 Å) and 3 Hf at 2.81 Å [icosahedron]"}, "lowest_mixture_of_other_formulas": [{"formula": "HfCu5", "space_group": "F-43m", "share_of_atoms": 0.632, "formation_energy_eV_per_atom": -0.133, "structure_is_by_analogy": true}, {"formula": "Hf6Cu8Be15", "space_group": "Fm-3m", "share_of_atoms": 0.254, "formation_energy_eV_per_atom": -0.283, "structure_is_from": "the Materials Project"}, {"formula": "HfCu8Be4", "space_group": "I4/mmm", "share_of_atoms": 0.114, "formation_energy_eV_per_atom": -0.144, "structure_is_from": "Alexandria"}], "energy_above_that_mixture_meV_per_atom": -10}, "notes_on_the_results": {"notes": ["No lower state came from starting with parallel spins.", "It has no gap, as the valence and conduction bands overlap, by at least 0.59 eV.", "With spin–orbit coupling it has no gap, as the valence and conduction bands overlap by at least 0.60 eV. Without it there is none, as they overlap by at least 0.59 eV. The two overlaps come from different k-points, so a change in them needn't all be the coupling's."]}, "run_times": {"relaxation_and_ground_state": ["r²SCAN single point, 5 runs (6 atoms): from 9 s (448 k-points, spin-polarised, light settings) to 19 s (11×11×11 k-mesh) on 4 vCPUs, summing to 64 s.", "r²SCAN relaxation (6 atoms, 8×8×8 k-mesh, 5 steps): 3 s on one H100 GPU.", "r²SCAN single point with band energies, 2 runs (6 atoms, 676 k-points): 8 s (bands at 288 k-points) and 14 s (bands at 1,025 k-points) on 16 vCPUs (AMD EPYC).", "r²SCAN single point with band energies, 2 runs (6 atoms, 676 k-points): 13 s (bands at 8 k-points) and 18 s (bands at 13 k-points) on 4 vCPUs (Intel Xeon).", "r²SCAN single point with density of states (6 atoms, 7×7×7 k-mesh, 14×14×14 k-mesh for the density of states): 31 s on 4 vCPUs (Intel Xeon Platinum 8488C).", "r²SCAN+SOC single point with density of states (6 atoms, 7×7×7 k-mesh, 14×14×14 k-mesh for the density of states): 19 s on 16 vCPUs (AMD EPYC).", "r²SCAN+SOC single point with band energies (6 atoms, 7×7×7 k-mesh, bands at 10 k-points): 20 s on 4 vCPUs (Intel Xeon 6975P-C).", "Together these used 21 vCPU-minutes and 3 s of an H100."]}}